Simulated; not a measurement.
{"material": "amorphous SiO₂/largely crystalline HfO₂ with an oxide layer of Ga, at 10.9×10¹⁴ cations/cm²", "family": "thinner and thicker dipole layers between amorphous silica and largely crystalline hafnia", "design": {"dopant": "Ga", "codopant": null, "share": 50, "cations": 12}, "added_cations_1e14_per_cm2": {"Ga": 10.88}, "method": "Learned potentials made this structure. NEP89 quenched the two films, and PET-MAD relaxed them, and then, with every mass set to 25 u, melted the middle of the stack at 5000 K, held it at 3200 K for 4.5 ps, cooled it to 1400 K in 9 ps and then to 100 K, and relaxed it. r²SCAN at 500 eV (PAW, Γ point, dipole correction) then relaxed it for up to 12 steps, towards 0.12 eV/Å. Atoms tagged 0 stayed where the potentials put them, and those tagged 2 moved as one body. The undoped stacks' and crystalline oxides' values were calculated beforehand in the DFT code, with the same PAW files. A threshold shift is the vacuum step of a blank, which is the same stack with a layer of HfO₂, less this stack's. The blank's layer has as many cations as this one. What HSE06 adds to the blank is taken from a blank with eight. No cell was tested for whether bonds still join the silica to the hafnia.", "check_against_measurements": "At this dose the method failed its check. With La, Al and Y, mean shifts from the blank were 0.37 V off, where predicting no shift gives 0.29, though the three came out in the measured order. From the stack with no layer, which wasn't the check's zero, they were 0.20 V off. The measured values were interpolated or scaled from other doses, and the other elements and quantities are unchecked at this one. No measured shift was compared for Ga.", "limits": "There is no silicon channel, gate metal or fixed charge, and the layer was put at the interface by hand. The potentials have no explicit long-range electrostatics. PET-MAD's energies favour large dipoles more than r²SCAN's do, so it probably exaggerates differences between layers. The slab's free faces can set its gap. The melt's height is fixed by an assumed volume for each oxide, which the added thickness mostly repeats.", "note": "This is one small glass. Its step scatters from glass to glass by 0.6 to 1.2 V, depending on the layer, so only the mean of many is a prediction. A state's shares are as the DFT code divides it among the atoms, and another division would give other shares.", "zero_of_the_shifts": "The blank only adds HfO₂ to HfO₂, which should shift nothing, yet its vacuum step lies 0.41 ± 0.05 V from that of the stack with no layer, for an unknown cause. So the zero of these shifts is unsure by about that much, and those from the blank were mostly more negative than the measured ones.", "threshold_shift_of_all_cells_V": {"mean": 0.132, "standard_error": 0.076, "cells": 128, "mean_from_the_stack_with_no_layer": 0.542}, "r2SCAN": {"vacuum_step_hafnia_less_silica_eV": -1.571, "slab_gap_eV": 3.335, "highest_filled_state_shares": {"Si": 0.0, "O": 0.95, "Hf": 0.03, "Ga": 0.01}, "lowest_empty_state_shares": {"Si": 0.06, "O": 0.56, "Hf": 0.05, "Ga": 0.33}, "threshold_shift_V": 0.223, "largest_force_left_eV_per_angstrom": 0.078, "dopants": {"Ga": {"effective_coordination_number": 4.29, "oxygen_bond_angstrom": 1.884, "share_of_its_oxygens_on_Si": 0.4, "share_of_its_oxygens_on_Hf": 0.49}}, "Si_O_Si_bridges": 41, "oxygens_on_one_Si": 14, "O_O_bonds": 0}, "structure_from_the_learned_potentials": {"cell_angstrom": [10.5, 10.5, 30.0], "elements": "Si O Si Si Si O O O O Si O O Si O O O O O Si O O Si O O Si Si O Si O Si O O O O Si O O Si O Si O O O Si Si O Si Si Si O Si O O O Si O O O O O O O O Si O O O O O Si O O O Hf Hf Hf Hf Hf Hf O Hf O Hf O O O O O Hf Hf O O O O Hf O O O Hf O O O O O Hf O O O O Hf Hf Hf Hf O O O O O O O O Hf O Hf O O O Hf O O O O Hf O O O O Hf O Hf O O Hf O Ga Ga O O O O O Ga Ga Ga Ga O O O O O O Ga O Ga Ga O O O Ga Ga O Ga O O", "tags": "111101100011101111100011001001100010010001111001001111000110010000110111121221211111212122211222211112121211212212112211112112211122112222221222111111111111111111111111111111", "positions_angstrom": [[9.085, 7.993, 12.264], [6.83, 10.128, 12.201], [6.329, 8.565, 11.871], [2.686, 7.915, 9.579], [8.864, 7.868, 6.58], [10.391, 1.902, 12.079], [2.374, 2.057, 13.558], [5.533, 2.681, 6.917], [7.373, 4.471, 6.277], [2.384, 2.802, 9.133], [4.84, 8.13, 12.391], [9.229, 3.912, 10.543], [5.431, 3.928, 11.699], [10.433, 10.126, 8.808], [3.242, 9.424, 9.423], [9.074, 1.399, 10.018], [9.126, 8.03, 10.611], [3.197, 1.638, 9.894], [7.915, 7.525, 9.65], [9.747, 3.645, 5.628], [7.304, 3.575, 8.721], [9.928, 2.061, 6.008], [1.463, 4.275, 13.658], [2.723, 9.664, 12.933], [4.35, 5.27, 9.037], [6.373, 3.944, 7.428], [2.454, 7.687, 11.186], [0.784, 9.171, 7.796], [3.167, 4.187, 8.918], [2.265, 7.086, 15.418], [3.804, 3.588, 15.133], [6.188, 0.344, 5.898], [8.029, 0.079, 7.744], [1.421, 7.861, 8.482], [3.038, 3.58, 13.754], [2.064, 2.247, 7.67], [4.922, 0.519, 8.251], [7.754, 3.346, 13.508], [10.311, 8.581, 6.659], [8.949, 4.845, 6.41], [3.718, 6.763, 9.117], [2.662, 7.178, 13.809], [9.985, 6.773, 12.787], [8.479, 4.568, 9.267], [4.065, 0.297, 9.609], [1.906, 10.106, 7.113], [2.13, 1.106, 6.536], [10.086, 2.541, 10.618], [5.07, 1.144, 6.751], [5.334, 5.141, 7.769], [5.856, 0.962, 12.003], [7.5, 7.738, 12.666], [4.885, 0.104, 10.972], [7.801, 5.919, 9.79], [7.746, 10.481, 6.138], [3.649, 1.097, 5.953], [9.071, 6.394, 5.905], [5.176, 4.894, 10.418], [6.751, 4.302, 12.62], [9.815, 1.931, 7.638], [0.899, 1.515, 5.538], [5.092, 1.214, 13.455], [9.45, 4.824, 7.967], [9.256, 0.728, 8.576], [8.181, 7.773, 8.065], [7.981, 8.925, 5.698], [4.012, 4.001, 12.535], [7.807, 1.859, 12.774], [8.751, 1.072, 5.421], [3.185, 8.164, 12.586], [6.552, 8.208, 10.266], [0.989, 2.94, 9.939], [2.007, 9.174, 20.125], [7.026, 9.161, 24.15], [5.224, 7.761, 19.147], [8.776, 6.577, 23.051], [5.273, 1.325, 23.048], [3.513, 5.109, 20.327], [5.274, 6.574, 23.052], [0.014, 1.213, 18.943], [6.974, 4.934, 20.444], [6.902, 0.829, 18.736], [8.796, 2.396, 19.242], [2.175, 8.514, 16.125], [1.772, 10.456, 24.519], [1.667, 0.518, 17.309], [0.029, 5.168, 22.572], [1.677, 6.313, 20.967], [0.025, 9.163, 24.151], [1.774, 6.575, 23.055], [0.021, 10.417, 22.567], [1.822, 1.031, 20.97], [1.896, 3.863, 20.256], [3.522, 10.412, 22.564], [0.025, 3.911, 24.153], [7.025, 2.438, 22.761], [1.772, 2.762, 24.576], [8.73, 3.771, 20.792], [7.38, 9.764, 17.284], [3.194, 6.09, 16.215], [8.807, 6.313, 20.775], [8.776, 8.012, 24.578], [5.17, 3.872, 20.444], [5.274, 10.453, 24.521], [6.847, 10.349, 20.531], [0.025, 7.694, 22.76], [6.156, 8.036, 17.192], [8.748, 0.833, 20.82], [8.772, 10.454, 24.525], [3.556, 10.436, 20.31], [8.776, 1.326, 23.05], [3.525, 9.161, 24.149], [0.243, 10.364, 20.438], [1.774, 8.015, 24.579], [5.32, 1.202, 20.828], [5.278, 6.37, 20.919], [7.026, 10.411, 22.565], [3.524, 7.687, 22.763], [5.165, 9.123, 20.666], [7.375, 8.817, 19.395], [9.267, 10.016, 17.012], [5.239, 2.463, 18.923], [0.024, 2.445, 22.758], [1.728, 2.576, 18.472], [0.471, 6.185, 18.669], [7.025, 7.688, 22.762], [8.771, 5.203, 24.522], [10.336, 1.125, 16.602], [10.224, 8.544, 19.822], [10.138, 1.244, 14.555], [5.274, 2.761, 24.575], [3.52, 5.16, 22.569], [0.061, 4.898, 20.415], [3.484, 1.477, 18.979], [7.022, 5.162, 22.567], [3.523, 2.438, 22.761], [5.272, 5.203, 24.525], [3.523, 3.91, 24.152], [8.776, 2.762, 24.578], [1.772, 1.327, 23.047], [3.976, 0.386, 15.604], [5.275, 8.012, 24.575], [7.024, 3.909, 24.15], [1.774, 5.204, 24.532], [5.65, 1.433, 15.382], [3.369, 0.502, 13.887], [5.625, 2.453, 16.944], [0.638, 6.36, 15.478], [9.321, 3.954, 13.743], [3.414, 6.782, 19.11], [9.604, 9.419, 12.82], [7.148, 6.42, 17.078], [0.494, 2.627, 13.691], [10.478, 5.504, 13.901], [4.202, 4.64, 16.587], [7.038, 2.982, 14.909], [5.765, 2.406, 11.222], [8.55, 5.128, 16.525], [8.71, 2.294, 17.17], [7.107, 3.567, 18.822], [6.818, 0.094, 15.669], [9.14, 0.607, 13.029], [6.004, 5.05, 16.563], [3.07, 9.916, 16.928], [10.052, 6.099, 17.043], [1.034, 2.891, 16.696], [3.673, 3.951, 18.284], [8.794, 7.43, 17.516], [7.326, 3.574, 16.69], [1.565, 7.504, 19.521], [4.105, 9.448, 18.413], [8.751, 7.566, 19.385], [6.811, 6.28, 18.961], [10.334, 3.659, 18.884]]}, "structure_after_r2SCAN": {"cell_angstrom": [10.5, 10.5, 30.0], "elements": "Si O Si Si Si O O O O Si O O Si O O O O O Si O O Si O O Si Si O Si O Si O O O O Si O O Si O Si O O O Si Si O Si Si Si O Si O O O Si O O O O O O O O Si O O O O O Si O O O Hf Hf Hf Hf Hf Hf O Hf O Hf O O O O O Hf Hf O O O O Hf O O O Hf O O O O O Hf O O O O Hf Hf Hf Hf O O O O O O O O Hf O Hf O O O Hf O O O O Hf O O O O Hf O Hf O O Hf O Ga Ga O O O O O Ga Ga Ga Ga O O O O O O Ga O Ga Ga O O O Ga Ga O Ga O O", "tags": "111101100011101111100011001001100010010001111001001111000110010000110111121221211111212122211222211112121211212212112211112112211122112222221222111111111111111111111111111111", "positions_angstrom": [[9.081, 8.036, 12.214], [6.897, 10.183, 12.164], [6.334, 8.636, 11.816], [2.695, 7.923, 9.558], [8.864, 7.868, 6.58], [10.352, 1.903, 12.039], [2.34, 2.1, 13.453], [5.533, 2.681, 6.917], [7.373, 4.471, 6.277], [2.384, 2.802, 9.133], [4.849, 8.203, 12.337], [9.225, 3.928, 10.529], [5.418, 3.974, 11.623], [10.433, 10.126, 8.808], [3.268, 9.432, 9.448], [9.049, 1.41, 10.003], [9.124, 8.077, 10.566], [3.188, 1.633, 9.902], [7.905, 7.541, 9.638], [9.747, 3.645, 5.628], [7.304, 3.575, 8.721], [9.928, 2.061, 6.008], [1.428, 4.318, 13.517], [2.737, 9.746, 12.789], [4.35, 5.27, 9.037], [6.373, 3.944, 7.428], [2.446, 7.688, 11.153], [0.784, 9.171, 7.796], [3.167, 4.187, 8.918], [2.238, 7.175, 15.309], [3.776, 3.666, 14.979], [6.188, 0.344, 5.898], [8.029, 0.079, 7.744], [1.421, 7.861, 8.482], [2.988, 3.631, 13.617], [2.064, 2.247, 7.67], [4.922, 0.519, 8.251], [7.739, 3.415, 13.368], [10.311, 8.581, 6.659], [8.949, 4.845, 6.41], [3.718, 6.763, 9.117], [2.674, 7.269, 13.725], [9.971, 6.804, 12.712], [8.468, 4.586, 9.261], [4.09, 0.31, 9.62], [1.906, 10.106, 7.113], [2.13, 1.106, 6.536], [10.073, 2.554, 10.586], [5.07, 1.144, 6.751], [5.334, 5.141, 7.769], [5.981, 1.074, 11.938], [7.495, 7.786, 12.601], [4.994, 0.16, 10.931], [7.799, 5.937, 9.796], [7.746, 10.481, 6.138], [3.649, 1.097, 5.953], [9.071, 6.394, 5.905], [5.203, 4.981, 10.388], [6.727, 4.386, 12.528], [9.815, 1.931, 7.638], [0.899, 1.515, 5.538], [5.113, 1.336, 13.338], [9.45, 4.824, 7.967], [9.256, 0.728, 8.576], [8.181, 7.773, 8.065], [7.981, 8.925, 5.698], [3.968, 4.021, 12.396], [7.722, 1.907, 12.625], [8.751, 1.072, 5.421], [3.196, 8.233, 12.505], [6.549, 8.256, 10.22], [0.983, 2.948, 9.924], [1.992, 9.369, 19.947], [7.006, 9.382, 23.911], [5.203, 7.945, 18.942], [8.756, 6.798, 22.812], [5.253, 1.546, 22.81], [3.484, 5.303, 20.097], [5.254, 6.795, 22.813], [0.011, 1.439, 18.736], [6.943, 5.134, 20.217], [6.789, 0.958, 18.493], [8.807, 2.628, 19.044], [2.115, 8.593, 16.035], [1.752, 10.676, 24.281], [1.636, 0.649, 17.124], [0.009, 5.389, 22.333], [1.652, 6.531, 20.735], [0.005, 9.384, 23.912], [1.754, 6.796, 22.817], [0.001, 10.638, 22.328], [1.804, 1.238, 20.731], [1.868, 4.071, 20.04], [3.502, 10.633, 22.326], [0.005, 4.132, 23.914], [7.006, 2.659, 22.522], [1.752, 2.982, 24.337], [8.726, 4.003, 20.574], [7.324, 9.911, 17.084], [3.186, 6.192, 16.089], [8.781, 6.543, 20.531], [8.756, 8.233, 24.339], [5.142, 4.079, 20.235], [5.254, 10.674, 24.282], [6.824, 10.534, 20.296], [0.006, 7.914, 22.522], [6.116, 8.193, 16.979], [8.723, 1.05, 20.579], [8.752, 10.675, 24.286], [3.537, 10.626, 20.087], [8.756, 1.546, 22.811], [3.505, 9.382, 23.91], [0.23, 10.574, 20.215], [1.754, 8.236, 24.34], [5.303, 1.409, 20.607], [5.256, 6.584, 20.687], [7.006, 10.632, 22.326], [3.504, 7.908, 22.524], [5.152, 9.327, 20.455], [7.359, 8.971, 19.203], [9.226, 10.137, 16.93], [5.213, 2.637, 18.738], [0.004, 2.666, 22.519], [1.731, 2.783, 18.222], [0.442, 6.39, 18.463], [7.005, 7.909, 22.523], [8.751, 5.424, 24.283], [10.289, 1.22, 16.482], [10.234, 8.767, 19.549], [10.036, 1.283, 14.46], [5.254, 2.982, 24.336], [3.501, 5.381, 22.33], [0.051, 5.117, 20.187], [3.46, 1.659, 18.752], [7.002, 5.383, 22.328], [3.504, 2.659, 22.522], [5.252, 5.424, 24.286], [3.503, 4.131, 23.913], [8.756, 2.983, 24.339], [1.752, 1.548, 22.808], [3.975, 0.475, 15.446], [5.255, 8.233, 24.337], [7.005, 4.13, 23.911], [1.754, 5.425, 24.293], [5.633, 1.566, 15.229], [3.406, 0.585, 13.717], [5.576, 2.63, 16.753], [0.64, 6.435, 15.331], [9.303, 3.981, 13.598], [3.383, 6.982, 18.895], [9.605, 9.451, 12.791], [7.112, 6.572, 16.856], [0.469, 2.643, 13.636], [10.466, 5.52, 13.795], [4.218, 4.749, 16.384], [7.041, 3.051, 14.765], [5.775, 2.483, 11.098], [8.538, 5.257, 16.304], [8.673, 2.439, 17.004], [7.082, 3.738, 18.629], [6.844, 0.247, 15.447], [9.056, 0.623, 12.942], [6.0, 5.196, 16.321], [3.023, 10.039, 16.748], [10.016, 6.22, 16.856], [1.001, 3.021, 16.447], [3.642, 4.126, 18.088], [8.753, 7.556, 17.288], [7.311, 3.726, 16.502], [1.552, 7.719, 19.275], [4.08, 9.62, 18.222], [8.773, 7.778, 19.136], [6.742, 6.427, 18.716], [10.325, 3.888, 18.636]]}, "run_times": ["melt and quench of 2 cells with the learned potential PET-MAD, 64 runs (174 atoms): 2,351 to 6,699 s each on 4 vCPUs (AMD EPYC, Intel Xeon).", "r²SCAN relaxation, 128 runs (174 atoms): 99 to 1,350 s each on 16 vCPUs (AMD EPYC, Intel Xeon).", "HSE06 single point, 4 runs (174 atoms): 418 to 975 s each on 16 vCPUs (AMD EPYC, Intel Xeon)."]}